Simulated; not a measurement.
{"material": "amorphous Hf₇₁Si₂₉ oxide", "family": "amorphous high-κ oxides", "design": {"base": "Hf", "second": "Si", "second_percent": 29, "third": null, "third_percent": 0, "fourth": null, "fourth_percent": 0, "nitrogen": 0}, "nominal_atomic_percent": {"Hf": 23.67, "O": 66.67, "Si": 9.67}, "method": "One cell of this glass, which learned potentials quenched from the melt and DFT then relaxed. One cell's values scatter about the glass's. Springs kept the hot anions from pairing. So fast a quench leaves more disorder than a real glass has, and the composition may really crystallise or unmix. VASP then calculated the cells in r²SCAN+rVV10 at one k-point, without spin. A cell counts as relaxed if no force is over 0.15 eV/Å. A learned potential proposes how the ions follow a strain or a field, and directions in which it slides are pinned. That can leave one cell's modulus a fifth too high. The moduli are Voigt's averages, an upper bound. Neighbours are counted within 1.32 times the cation's usual distance to its three nearest anions, and their means are over the cations. The mean bond length averages each kind of bond's median. The formation energy is from the elements' crystals and molecules, whose runs had their own cutoff and k-meshes, with no correction. The electrons' responses are plain r²SCAN's. The spectrum is of independent electrons on a finer mesh, with the empty bands raised by HSE06's shift. Tauc's line is fitted where α is 30,000 to 200,000 per cm, and no gap is given where it ends well below the cells' lowest transitions. The index is at 633 nm, from ε∞ in a finite field, with that spectrum's dispersion.", "check_against_measurements": {"summary": "Against measurements on dense films and bulk glasses of oxides and oxynitrides, this method's mean error, and its root-mean-square error in a change, were: density 1% low and 5% (45 cases); Young's modulus 18% low and 21% (29 cases); index 1% high and 3% (34 cases); dielectric constant κ 3% low and 37% (76 cases); Tauc gap 13% low and 23% (31 cases, and 1 with no value). Over amorphous materials of all sorts, they were 1% high and 2% for 50 bond lengths, and 1% high and 13% for 53 coordination numbers. No formation energy or thermal conductivity was compared.", "properties": {"density": {"bar": "met", "least_change_taken_as_resolved": "12%"}, "Young's modulus": {"bar": "missed, with an error in a change of 21% (23% among films), against a bar of 11% and 64% for predicting no change", "least_change_taken_as_resolved": "26%"}, "refractive index": {"bar": "missed, with an error in a change of 4.1% among films, against a bar of 3.5% and 19% for predicting no change", "least_change_taken_as_resolved": "7%"}, "dielectric constant κ": {"bar": "missed, with an error in a change of 37% (45% among films), against a bar of 15% and 90% for predicting no change", "least_change_taken_as_resolved": "57%"}, "Tauc gap": {"bar": "missed, with an error in a change of 23%, against a bar of 9% and 39% for predicting no change", "least_change_taken_as_resolved": "26%"}, "mean bond length": {"bar": "missed, with an error in a change of 2.7% among films, against a bar of 2% and 22% for predicting no change", "least_change_taken_as_resolved": "4%"}, "mean coordination number": {"bar": "missed, with an error in a change of 13% (15% among films), against a bar of 10% and 69% for predicting no change", "least_change_taken_as_resolved": "17%"}}}, "atoms_in_the_cell": {"Hf": 24, "O": 68, "Si": 10}, "density_g_per_cm3": 6.811, "youngs_modulus_gpa": 101.354, "mean_coordination": 5.529, "mean_bond_length_angstrom": 1.989, "formation_energy_ev_per_atom": -3.476, "bulk_modulus_gpa": 89.998, "shear_modulus_gpa": 38.617, "failures": [], "structure_from_the_learned_potential": {"cubic_cell_side_angstrom": 11.135, "positions_angstrom": {"Hf": [[0.502, 9.218, 3.982], [4.575, 2.582, 3.999], [1.376, 4.032, 8.563], [9.388, 0.828, 8.251], [2.409, 3.462, 0.952], [6.226, 10.667, 3.209], [4.212, 3.108, 7.382], [10.319, 3.021, 3.33], [1.299, 0.584, 7.055], [9.484, 0.009, 1.601], [8.992, 0.53, 5.028], [5.476, 10.942, 6.52], [4.545, 6.348, 7.546], [7.975, 5.997, 7.336], [7.689, 5.018, 3.63], [7.024, 8.965, 8.323], [1.514, 0.62, 10.437], [10.181, 8.562, 6.814], [0.502, 8.968, 0.951], [1.902, 4.182, 4.722], [4.406, 7.967, 4.2], [1.943, 9.006, 8.688], [1.511, 1.127, 2.946], [7.144, 3.145, 6.125]], "O": [[6.37, 6.824, 8.272], [2.181, 2.454, 7.405], [6.27, 3.623, 4.193], [9.253, 2.027, 1.438], [3.75, 7.382, 2.464], [6.598, 8.72, 10.212], [8.076, 1.497, 6.794], [10.246, 9.382, 2.396], [2.631, 8.978, 4.605], [0.246, 7.526, 5.255], [6.312, 6.14, 2.787], [4.695, 10.117, 4.568], [1.475, 10.284, 2.484], [7.018, 10.932, 5.248], [7.666, 8.02, 1.37], [5.376, 1.901, 5.927], [10.544, 3.484, 8.536], [10.677, 7.536, 11.068], [5.576, 1.449, 2.453], [1.133, 5.116, 6.442], [8.0, 1.552, 9.527], [5.918, 9.936, 1.418], [10.767, 4.892, 4.4], [1.8, 2.853, 10.173], [0.158, 0.868, 8.902], [5.719, 4.444, 7.033], [3.635, 3.665, 5.472], [1.818, 9.478, 10.633], [8.953, 4.332, 2.198], [0.076, 7.888, 8.589], [8.689, 2.599, 4.561], [10.49, 0.922, 6.47], [9.043, 3.925, 10.717], [0.839, 2.533, 4.5], [9.965, 9.759, 5.164], [5.56, 9.048, 7.007], [1.148, 7.686, 2.386], [2.985, 3.282, 3.025], [9.394, 5.943, 9.207], [10.506, 0.898, 3.357], [8.122, 11.109, 3.111], [4.488, 6.68, 5.641], [4.369, 3.135, 0.709], [8.99, 10.031, 8.075], [0.815, 9.705, 7.151], [5.412, 2.183, 8.65], [5.842, 1.071, 10.941], [2.466, 11.012, 8.767], [3.364, 4.755, 8.234], [8.234, 7.981, 7.008], [2.339, 1.26, 1.047], [6.301, 10.979, 8.473], [9.946, 6.293, 6.722], [2.258, 5.453, 1.226], [7.893, 5.021, 5.63], [0.644, 2.959, 1.945], [3.375, 11.091, 6.399], [1.371, 11.013, 4.918], [3.344, 0.853, 3.914], [2.226, 5.891, 3.859], [8.496, 6.885, 3.675], [3.304, 7.696, 8.299], [6.359, 8.566, 3.656], [0.819, 5.615, 9.638], [8.079, 4.084, 8.122], [8.254, 10.346, 0.288], [6.903, 3.21, 0.979], [11.068, 10.985, 0.334]], "Si": [[7.267, 7.486, 2.824], [6.428, 1.198, 9.431], [7.071, 9.265, 0.498], [2.351, 6.558, 2.394], [11.068, 5.94, 5.623], [3.04, 10.602, 4.849], [9.297, 4.246, 9.181], [10.816, 6.739, 9.694], [8.495, 3.342, 0.954], [5.625, 2.194, 0.952]]}}, "structure_relaxed_by_dft": {"cubic_cell_side_angstrom": 11.128, "positions_angstrom": {"Hf": [[0.495, 9.212, 3.987], [4.569, 2.583, 3.998], [1.368, 4.023, 8.546], [9.401, 0.838, 8.238], [2.398, 3.467, 0.944], [6.211, 10.667, 3.209], [4.201, 3.112, 7.371], [10.312, 3.009, 3.337], [1.304, 0.583, 7.042], [9.477, 0.007, 1.606], [8.98, 0.516, 5.022], [5.47, 10.95, 6.524], [4.545, 6.329, 7.552], [7.961, 5.991, 7.339], [7.687, 5.01, 3.641], [7.017, 8.955, 8.316], [1.525, 0.61, 10.429], [10.169, 8.556, 6.821], [0.503, 8.967, 0.954], [1.904, 4.186, 4.696], [4.411, 7.962, 4.208], [1.94, 8.996, 8.682], [1.512, 1.123, 2.933], [7.142, 3.138, 6.124]], "O": [[6.362, 6.833, 8.263], [2.177, 2.45, 7.399], [6.261, 3.625, 4.194], [9.258, 2.026, 1.442], [3.757, 7.424, 2.449], [6.582, 8.711, 10.204], [8.065, 1.481, 6.786], [10.24, 9.386, 2.405], [2.635, 8.971, 4.608], [0.255, 7.525, 5.257], [6.292, 6.137, 2.816], [4.692, 10.118, 4.571], [1.477, 10.267, 2.482], [7.009, 10.927, 5.238], [7.645, 8.01, 1.379], [5.374, 1.905, 5.912], [10.526, 3.452, 8.519], [10.659, 7.53, 11.066], [5.564, 1.457, 2.448], [1.135, 5.11, 6.447], [8.004, 1.562, 9.512], [5.906, 9.937, 1.421], [10.774, 4.886, 4.399], [1.793, 2.85, 10.164], [0.172, 0.851, 8.896], [5.708, 4.446, 7.033], [3.622, 3.654, 5.472], [1.803, 9.472, 10.626], [8.954, 4.328, 2.205], [0.07, 7.874, 8.583], [8.679, 2.602, 4.56], [10.481, 0.929, 6.461], [9.049, 3.923, 10.712], [0.849, 2.524, 4.487], [9.958, 9.757, 5.17], [5.57, 9.052, 6.978], [1.148, 7.685, 2.385], [2.98, 3.289, 3.019], [9.383, 5.928, 9.19], [10.499, 0.892, 3.362], [8.109, 11.118, 3.107], [4.506, 6.669, 5.645], [4.36, 3.135, 0.7], [8.994, 10.028, 8.068], [0.817, 9.698, 7.147], [5.418, 2.171, 8.619], [5.843, 1.072, 10.928], [2.48, 11.0, 8.758], [3.351, 4.747, 8.24], [8.231, 7.972, 7.013], [2.348, 1.268, 1.048], [6.305, 10.966, 8.469], [9.93, 6.289, 6.712], [2.271, 5.462, 1.224], [7.886, 5.015, 5.632], [0.647, 2.958, 1.946], [3.37, 11.099, 6.395], [1.368, 11.003, 4.913], [3.341, 0.853, 3.907], [2.26, 5.909, 3.858], [8.492, 6.882, 3.684], [3.301, 7.696, 8.267], [6.357, 8.573, 3.666], [0.805, 5.593, 9.637], [8.064, 4.065, 8.106], [8.252, 10.329, 0.294], [6.905, 3.207, 0.977], [11.072, 10.991, 0.35]], "Si": [[7.257, 7.48, 2.837], [6.433, 1.195, 9.417], [7.053, 9.254, 0.499], [2.369, 6.576, 2.388], [11.065, 5.938, 5.628], [3.039, 10.595, 4.844], [9.281, 4.225, 9.167], [10.8, 6.726, 9.694], [8.499, 3.343, 0.957], [5.62, 2.196, 0.947]]}}, "run_times": ["melt and quench on the learned potential PET-MAD-S 1.6 (with VASP's single points, to correct its pressure), 3 runs (102 atoms): 4,100 to 6,893 s each on 4 vCPUs (AMD EPYC, Intel Xeon).", "r²SCAN+rVV10 relaxation in VASP, 6 runs (99 to 102 atoms): 292 to 1,694 s each on 16 vCPUs (AMD EPYC, Intel Xeon).", "r²SCAN response to a field in VASP, 4 runs (99 to 102 atoms): 719 to 2,144 s each on 16 vCPUs (AMD EPYC, Intel Xeon).", "r²SCAN+rVV10 force constants in VASP, 4 runs (99 to 102 atoms): 513 to 877 s each on 16 vCPUs (AMD EPYC, Intel Xeon).", "r²SCAN+rVV10 elastic constants in VASP, 6 runs (99 to 102 atoms): 1,227 to 1,887 s each on 16 vCPUs (AMD EPYC).", "HSE06 levels in VASP, 4 runs (99 to 102 atoms): 152 to 370 s each on 16 vCPUs (AMD EPYC, Intel Xeon).", "r²SCAN optical spectrum in VASP, 4 runs (99 to 102 atoms): 516 to 680 s each on 16 vCPUs (AMD EPYC, Intel Xeon).", "melt and quench on the learned potential PET-MAD-S 1.6, 3 runs (99 to 102 atoms): 7,546 to 7,754 s each on 4 vCPUs (AMD EPYC).", "r²SCAN response to a field in VASP (again, by damped steps, as the Born charges had missed their sum rule) (102 atoms): 1,377 s on 16 vCPUs (Intel Xeon)."]}